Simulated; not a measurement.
{"series": "Scattering at the faces of W (bcc), with one adsorbed C in the cell", "what_changes": "the face", "about": "These values are gathered from the members' own records, and the series may have further members that aren't given here. A pair of members is compared in the methods that have both. The methods disagree on it if two put it in opposite orders, each by more than any stated margin, and it's otherwise too close to tell if one is within that margin. Signs are counted likewise. A percentage is null where the mean size is within the margin. Agreement between methods doesn't show that they're right.", "quantities": [{"quantity": "the defect's cross-section, in Å²", "methods_and_checks": ["Plane-wave PAW DFT in the DFT code gave the probabilities with which the face reflects each Bloch state at the Fermi level of a half-infinite crystal into each other one. Boltzmann's equation then gave what that costs a current along the face, with the crystal's own band velocities and one mean free path for all states. Nothing is fitted. Structures were relaxed in r²SCAN (with rVV10 under a sheet), in cells about 1 nm wide, but for steps and ordered layers. A learned potential first relaxed any defects and roughness, and annealed or melted any cover that was laid at random, which may have ordered. All methods share those structures. Faces and their endings were chosen by their geometry, and not by their energies. drift_lost is 0 for a face that keeps every electron's velocity along it, and 1 for a diffuse one, and it passes 1 where electrons are turned back. One minus it is the specularity that gives a thick film the same resistivity under Fuchs' boundary condition on this crystal's own Fermi surface. That isn't the one that the free-electron formula would fit, nor the share that keeps its wavevector. The added resistivity times the thickness is for one such face on a film that is much thicker than the mean free path, and doesn't depend on that path. Both are means over the current's directions in the face, unless one is named. A point defect's cross-section is the rise in drift_lost over the flat bare face's, times the area for each defect. The atoms are frozen. Left out are roughness on scales beyond the cell, any conduction by surface states or by a covering layer itself, collisions while an electron lingers at the face, and a thin film's own quantised bands. This method missed its lab check. The main method differed from 14 measured rises in resistivity of thin single-crystal films, of 6 elemental metals, by a factor of 1.8 on average (all too low), with a guessed roughness or cover and the other face diffuse. In the one magnet it was over fourfold too low. It differed from 12 measured effects of covering or roughening a face by a factor of 2.0 on average, and on differences between one metal's covers did hardly better than predicting none. Nearly all of those measurements are from one laboratory. No compound has a firm check. Earlier calculations of scattering at faces missed too. For adsorbates in eight small cells, a cutoff of 570 eV, a thicker slab and a denser self-consistent mesh each moved drift_lost by at most 1.5%, four times the summed k-points by at most 3% (but one bare face's by 7%), and a deeper and finer relaxation by at most 6%. Cells 1.5 times as wide moved it by at most 3% for four rough faces and by +13% for an oxidised one, and raised four lone adsorbates' cross-sections by 0 to 23%. A smearing of 0.2 eV can itself change a face's reflections. Quantum wave packets, in tight-binding models fitted to DFT, were run on wide unrelaxed films 4 to 10 nm thick, with a lifetime of 15 fs. Their rise over the bulk's resistivity was the following multiple of this model's for the same finite film: 1.07 to 1.4 for rough Cu(111) and Cu(100), 1.4 to 1.6 for rough Rh(111), 1.6 to 2.4 for rough Mo(100), 0.8 to 0.9 for flat Cu(111), 1.2 to 1.3 for flat Rh(111), and 1.6 to 1.9 for flat Mo(100). On flat Cu(100) they gave a rise of 2 to 4%, where this model gives under 0.5%."], "members": [{"member": "W(110)", "note": "It has one in each 114 Å².", "r²SCAN": 31.7, "PBEsol": 30.4, "LAK": 33.4, "PBEsol+SOC": 33.7}, {"member": "W(100)", "note": "It has one in each 161 Å². In this cell the flat bare face is reconstructed, with its outermost atoms 0.27 Å rms off the crystal's period. It may differ in another cell or when warm.", "r²SCAN": 37.4, "PBEsol": 30.1, "LAK": 46.6, "PBEsol+SOC": 33.8}], "agreement": {"margin": 1.5, "all methods": {"on_each_member's_sign": {"agree": 2, "disagree": 0}, "on_each_pair's_order": {"agree": 0, "disagree": 0, "too_close_to_tell": 1}}, "PBEsol against r²SCAN": {"on_each_member's_sign": {"agree": 2, "disagree": 0}, "on_each_pair's_order": {"agree": 0, "disagree": 0, "too_close_to_tell": 1}, "mean_difference": -4.3, "mean_absolute_difference_as_percent_of_the_mean_size": 12.4, "mean_absolute_difference_in_changes_between_members_as_percent_of_their_mean_size": 105.3}, "LAK against r²SCAN": {"on_each_member's_sign": {"agree": 2, "disagree": 0}, "on_each_pair's_order": {"agree": 1, "disagree": 0}, "mean_difference": 5.45, "mean_absolute_difference_as_percent_of_the_mean_size": 15.8, "mean_absolute_difference_in_changes_between_members_as_percent_of_their_mean_size": 131.6}, "PBEsol+SOC against r²SCAN": {"on_each_member's_sign": {"agree": 2, "disagree": 0}, "on_each_pair's_order": {"agree": 0, "disagree": 0, "too_close_to_tell": 1}, "mean_difference": -0.8, "mean_absolute_difference_as_percent_of_the_mean_size": 8.1, "mean_absolute_difference_in_changes_between_members_as_percent_of_their_mean_size": 98.2}}}, {"quantity": "the rise in resistivity times thickness for one defect on each nm², in µΩ cm nm", "methods_and_checks": ["Plane-wave PAW DFT in the DFT code gave the probabilities with which the face reflects each Bloch state at the Fermi level of a half-infinite crystal into each other one. Boltzmann's equation then gave what that costs a current along the face, with the crystal's own band velocities and one mean free path for all states. Nothing is fitted. Structures were relaxed in r²SCAN (with rVV10 under a sheet), in cells about 1 nm wide, but for steps and ordered layers. A learned potential first relaxed any defects and roughness, and annealed or melted any cover that was laid at random, which may have ordered. All methods share those structures. Faces and their endings were chosen by their geometry, and not by their energies. drift_lost is 0 for a face that keeps every electron's velocity along it, and 1 for a diffuse one, and it passes 1 where electrons are turned back. One minus it is the specularity that gives a thick film the same resistivity under Fuchs' boundary condition on this crystal's own Fermi surface. That isn't the one that the free-electron formula would fit, nor the share that keeps its wavevector. The added resistivity times the thickness is for one such face on a film that is much thicker than the mean free path, and doesn't depend on that path. Both are means over the current's directions in the face, unless one is named. A point defect's cross-section is the rise in drift_lost over the flat bare face's, times the area for each defect. The atoms are frozen. Left out are roughness on scales beyond the cell, any conduction by surface states or by a covering layer itself, collisions while an electron lingers at the face, and a thin film's own quantised bands. This method missed its lab check. The main method differed from 14 measured rises in resistivity of thin single-crystal films, of 6 elemental metals, by a factor of 1.8 on average (all too low), with a guessed roughness or cover and the other face diffuse. In the one magnet it was over fourfold too low. It differed from 12 measured effects of covering or roughening a face by a factor of 2.0 on average, and on differences between one metal's covers did hardly better than predicting none. Nearly all of those measurements are from one laboratory. No compound has a firm check. Earlier calculations of scattering at faces missed too. For adsorbates in eight small cells, a cutoff of 570 eV, a thicker slab and a denser self-consistent mesh each moved drift_lost by at most 1.5%, four times the summed k-points by at most 3% (but one bare face's by 7%), and a deeper and finer relaxation by at most 6%. Cells 1.5 times as wide moved it by at most 3% for four rough faces and by +13% for an oxidised one, and raised four lone adsorbates' cross-sections by 0 to 23%. A smearing of 0.2 eV can itself change a face's reflections. Quantum wave packets, in tight-binding models fitted to DFT, were run on wide unrelaxed films 4 to 10 nm thick, with a lifetime of 15 fs. Their rise over the bulk's resistivity was the following multiple of this model's for the same finite film: 1.07 to 1.4 for rough Cu(111) and Cu(100), 1.4 to 1.6 for rough Rh(111), 1.6 to 2.4 for rough Mo(100), 0.8 to 0.9 for flat Cu(111), 1.2 to 1.3 for flat Rh(111), and 1.6 to 1.9 for flat Mo(100). On flat Cu(100) they gave a rise of 2 to 4%, where this model gives under 0.5%."], "members": [{"member": "W(110)", "note": "It has one in each 114 Å².", "r²SCAN": 4.6, "PBEsol": 4.08, "LAK": 5.45, "PBEsol+SOC": 5.32}, {"member": "W(100)", "note": "It has one in each 161 Å². In this cell the flat bare face is reconstructed, with its outermost atoms 0.27 Å rms off the crystal's period. It may differ in another cell or when warm.", "r²SCAN": 7.28, "PBEsol": 5.2, "LAK": 10.69, "PBEsol+SOC": 6.83}], "agreement": {"margin": 0.2, "all methods": {"on_each_member's_sign": {"agree": 2, "disagree": 0}, "on_each_pair's_order": {"agree": 1, "disagree": 0}}, "PBEsol against r²SCAN": {"on_each_member's_sign": {"agree": 2, "disagree": 0}, "on_each_pair's_order": {"agree": 1, "disagree": 0}, "mean_difference": -1.3, "mean_absolute_difference_as_percent_of_the_mean_size": 21.9, "mean_absolute_difference_in_changes_between_members_as_percent_of_their_mean_size": 58.2}, "LAK against r²SCAN": {"on_each_member's_sign": {"agree": 2, "disagree": 0}, "on_each_pair's_order": {"agree": 1, "disagree": 0}, "mean_difference": 2.13, "mean_absolute_difference_as_percent_of_the_mean_size": 35.9, "mean_absolute_difference_in_changes_between_members_as_percent_of_their_mean_size": 95.5}, "PBEsol+SOC against r²SCAN": {"on_each_member's_sign": {"agree": 2, "disagree": 0}, "on_each_pair's_order": {"agree": 1, "disagree": 0}, "mean_difference": 0.135, "mean_absolute_difference_as_percent_of_the_mean_size": 9.8, "mean_absolute_difference_in_changes_between_members_as_percent_of_their_mean_size": 43.7}}}]}